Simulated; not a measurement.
{"formula": "CH3O3", "space_group": "P2_1/c", "property": "Bader charges", "method": {"name": "r²SCAN+rVV10, with Bader's analysis of the density", "program": "our DFT code", "known_error": "In our tests on over 100 crystals, our DFT code's and VASP's mean charges of an element differed by 0.01 e in the median, and by about 0.3 e at most, in perchlorates, where our DFT code's match a calculation with all the electrons."}, "notes": ["A Bader charge is not an oxidation state: in a salt it's usually smaller, and in an alloy it also counts how the atoms share the space.", "Our own script averages the atoms' charges, and gives any maximum of the density on a bond between two like atoms of a non-metal or metalloid to those atoms.", "The remaining notes are on the crystal's structure and ground state.", "In a crystal of molecules, the gap in r²SCAN+rVV10 was typically 35 to 45% narrower than by G₀W₀ in our tests."], "values": {"mean_charges_e": {"C": 1.76, "H": 0.65, "O": -1.24}, "mean_basin_volumes_Å3": {"C": 4.5, "H": 1.5, "O": 16.1}}, "structure": {"cell": {"a": 6.061, "b": 3.359, "c": 11.635, "beta": 104.27}, "sites": [["C", "4e", 0.0977, 0.0616, 0.053], ["H", "4e", 0.2056, 0.0322, 0.2277], ["H", "4e", 0.3104, 0.207, 0.391], ["H", "4e", 0.4971, 0.5359, 0.8508], ["O", "4e", 0.0673, 0.5532, 0.653], ["O", "4e", 0.2601, 0.2527, 0.0363], ["O", "4e", 0.3729, 0.1528, 0.3225]], "relaxed_in": "r²SCAN+rVV10", "starting_structure": "a measured one from the Crystallography Open Database"}, "ground_state": {"method": "r²SCAN+rVV10", "program": "our DFT code", "energy_above_hull_meV_per_atom": 44, "magnetic_order": "none"}, "notes_on_the_results": {"notes": ["The remaining notes are on the crystal's structure and ground state.", "Its volume ends 7% smaller than in the measured structure from which it began. The calculation leaves out thermal and zero-point expansion."]}, "run_times": {"this_property": ["Our DFT code, r²SCAN+rVV10 single point with Bader charges (28 atoms, 180 k-points): 15 s on 16 vCPUs (Intel Xeon)."]}}